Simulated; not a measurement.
{"formula": "MnCoGa2", "space_group": "P4/mmm", "property": "magnetocrystalline anisotropy and orbital moments", "method": {"name": "r²SCAN with spin–orbit coupling, in the projected form, by second variation, summed by tetrahedra", "program": "dft", "known_error": "On 20 ferromagnetic metals in our tests, given their measured structures and orders, it had the measured easy direction for 16 and the anisotropy constant within a factor of two for 10, but another order can reverse its sign. r²SCAN has no unique form for spins that can tilt. On 60 random magnets with small cells, in the DFT code but with smearing, older PAW data and coarser k-meshes, the spin–orbit part in its multicollinear form, which we trust less, differed from the projected form's by a median of 21%, and had the other sign for 6. In the projected form, second variation came within 10% of self-consistent runs for 56 of the 58 of those that had both."}, "notes": ["In the calculated order, spins are parallel out to 2.81 Å, and opposed in all of the Co–Mn pairs at 3.25 Å and in none of the Co–Co pairs at 3.97 Å. The real crystal's pattern can be another.", "The anisotropy field is 2K/M, the magnetic hardness is √(K/μ₀M²), and the bound on the energy product is for a coercivity as large as that field.", "The anisotropy is for 0 K, and includes the dipolar energy. We haven't tested the orbital moments against measurements.", "The remaining notes are on the crystal's structure and ground state.", "r²SCAN puts the magnetic metals Cr, Fe and Co too low in energy beside many of their compounds, so one that has been made can seem unstable, most of all where that element is among its competing phases.", "r²SCAN can give a metal moments that are too large, or that the real one lacks, and can choose the wrong order."], "structure": {"cell": {"a": 2.808, "c": 6.494}, "sites": [["Mn", "1a", 0, 0, 0], ["Co", "1b", 0, 0, 0.5], ["Ga", "2h", 0.5, 0.5, 0.2746]], "relaxed_in": "r²SCAN", "starting_structure": "a calculated one from the Alexandria database"}, "values": {"anisotropy_constant_MJ_per_m3": 0.37, "anisotropy_energy_meV_per_magnetic_atom": 0.059, "easy_axis": "c", "direction_is_clear_of_the_k_point_error": true, "anisotropy_field_T": 1.6, "magnetic_hardness_parameter": 1.17, "bound_on_the_energy_product_kJ_per_m3": 68, "spin_magnetisation_T": 0.58, "orbital_moments_μB": {"spins along c": {"Mn": 0.019, "Co": 0.025}, "spins along a": {"Mn": 0.01, "Co": 0.031}}}, "measured": ["Measured on CoMnGa2 (Fm-3m): saturation moment per atom 0.335 μB (5 K, magnetometry)."], "ground_state": {"method": "r²SCAN", "program": "dft", "energy_above_hull_meV_per_atom": 49, "magnetic_order": "ferrimagnetic"}, "notes_on_the_results": {"notes": ["Spin–orbit coupling is added to the collinear state by second variation. In r²SCAN the spin moments within atomic spheres are Mn 3.33, Co −0.72, Ga −0.04 μB. The magnetic atoms are taken to be those of Mn and Co.", "The easy axis is c. Spins at right angles to it, along a, cost 0.059 meV per magnetic atom more, so K = 0.369 MJ/m³, to within about 0.030 from the k-points and how they are summed.", "In meV per magnetic atom, the energy along a less that along c is made of +0.124 from spin–orbit coupling in second variation with smearing, +0.004 from removing the smearing and −0.069 from the dipolar fields between the atoms (without a sample's shape). Half the change in each element's spin–orbit energy is Mn +0.088, Co +0.003, Ga +0.032. That splits what two elements cause together equally between them, and would add up to the first part if second order were exact.", "Orbital moments are means over a site's atoms, projected on orthogonalised (Löwdin) atomic orbitals, in second variation, and positive where parallel to the atom's spin.", "The dipolar part is summed over the spin density of the run without spin–orbit coupling. It leaves out each atom's field on itself, taking an atom to be all the points that lie nearest to it. With touching spheres as the atoms, it would be −0.068 meV per magnetic atom, in place of −0.069.", "In its projected form, r²SCAN sees the spin density only along the direction that is being tested, so a tilt of the spins away from that direction has no exchange field.", "The finest k-mesh has 8,112 points. The directions' energies are summed on it by tetrahedra, which have no smearing but converge more slowly with the k-mesh. The density, the spin and orbital moments and the elements' shares have a Gaussian smearing of 0.1 eV. The PAW data and the cutoff, of 561 eV, are the defaults of the DFT code."]}, "run_times": {"this_property": ["r²SCAN single point (4 atoms, 1,014 k-points, spin-polarised): 14 s on 4 vCPUs (Intel Xeon).", "NumPy and SciPy, dipolar sum over the spin density: 1 s on 4 vCPUs (Intel Xeon).", "r²SCAN single point with force-theorem magnetic anisotropy, continued from the converged state (4 atoms, 1,014 k-points, 8,112-point k-mesh for the non-self-consistent bands, spin-polarised): 96 s on 4 vCPUs (Intel Xeon).", "Together these used 7.4 vCPU-minutes."]}}